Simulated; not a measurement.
{"material": "amorphous Zn₆₈In₁₄Ga₉Sn₉ oxide", "family": "amorphous oxide semiconductors", "design": {"base": "Zn", "second": "Sn", "second_percent": 9, "third": "Ga", "third_percent": 9, "fourth": "In", "fourth_percent": 14}, "nominal_atomic_percent": {"Ga": 4.08, "In": 6.35, "O": 54.65, "Sn": 4.08, "Zn": 30.84}, "method": "One cell of this glass, which learned potentials quenched from the melt and DFT then relaxed. One cell's values scatter about the glass's. Springs kept the hot anions from pairing. So fast a quench leaves more disorder than a real glass has, and the composition may really crystallise or unmix. VASP then calculated the cells in r²SCAN+rVV10 at one k-point, without spin. A cell counts as relaxed if no force is over 0.15 eV/Å. A learned potential proposes how the ions follow a strain or a field, and directions in which it slides are pinned. That can leave one cell's modulus a fifth too high. The moduli are Voigt's averages, an upper bound. Neighbours are counted within 1.32 times the cation's usual distance to its three nearest anions, and their means are over the cations. The mean bond length averages each kind of bond's median. The formation energy is from the elements' crystals and molecules, whose runs had their own cutoff and k-meshes, with no correction. The electrons' responses are plain r²SCAN's. The spectrum is of independent electrons on a finer mesh, with the empty bands raised by HSE06's shift. Tauc's line is fitted where α is 30,000 to 200,000 per cm, and no gap is given where it ends well below the cells' lowest transitions. The index is at 633 nm, from ε∞ in a finite field, with that spectrum's dispersion.", "check_against_measurements": {"summary": "Against measurements on dense films and bulk glasses of oxides and oxynitrides, this method's mean error, and its root-mean-square error in a change, were: density 1% low and 5% (45 cases); Young's modulus 18% low and 21% (29 cases); index 1% high and 3% (34 cases); dielectric constant κ 3% low and 37% (76 cases); Tauc gap 13% low and 23% (31 cases, and 1 with no value). Over amorphous materials of all sorts, they were 1% high and 2% for 50 bond lengths, and 1% high and 13% for 53 coordination numbers. No formation energy or thermal conductivity was compared.", "properties": {"density": {"bar": "met", "least_change_taken_as_resolved": "12%"}, "Young's modulus": {"bar": "missed, with an error in a change of 21% (23% among films), against a bar of 11% and 64% for predicting no change", "least_change_taken_as_resolved": "26%"}, "refractive index": {"bar": "missed, with an error in a change of 4.1% among films, against a bar of 3.5% and 19% for predicting no change", "least_change_taken_as_resolved": "7%"}, "dielectric constant κ": {"bar": "missed, with an error in a change of 37% (45% among films), against a bar of 15% and 90% for predicting no change", "least_change_taken_as_resolved": "57%"}, "mean bond length": {"bar": "missed, with an error in a change of 2.7% among films, against a bar of 2% and 22% for predicting no change", "least_change_taken_as_resolved": "4%"}, "mean coordination number": {"bar": "missed, with an error in a change of 13% (15% among films), against a bar of 10% and 69% for predicting no change", "least_change_taken_as_resolved": "17%"}}}, "atoms_in_the_cell": {"Ga": 4, "In": 6, "O": 53, "Sn": 4, "Zn": 30}, "density_g_per_cm3": 5.783, "youngs_modulus_gpa": 88.526, "mean_coordination": 4.432, "mean_bond_length_angstrom": 2.011, "formation_energy_ev_per_atom": -1.643, "bulk_modulus_gpa": 57.911, "shear_modulus_gpa": 35.546, "failures": [], "structure_from_the_learned_potential": {"cubic_cell_side_angstrom": 10.72, "positions_angstrom": {"Ga": [[8.58, 2.621, 6.446], [1.076, 2.41, 2.203], [0.119, 0.889, 7.379], [9.563, 8.934, 9.166]], "In": [[3.502, 7.685, 7.338], [5.579, 4.631, 7.331], [2.233, 0.716, 10.134], [5.79, 2.38, 4.755], [8.262, 5.098, 4.579], [5.835, 7.315, 4.949]], "O": [[1.235, 3.922, 1.181], [9.602, 5.52, 2.991], [7.661, 4.543, 1.052], [1.525, 5.217, 4.04], [2.103, 3.575, 5.95], [7.053, 5.991, 6.156], [2.549, 8.252, 9.12], [7.972, 8.265, 8.233], [6.522, 2.22, 9.644], [0.836, 0.905, 1.123], [4.189, 5.923, 6.456], [3.463, 2.142, 0.407], [5.889, 5.391, 9.241], [1.415, 1.665, 8.53], [1.32, 7.486, 2.541], [4.238, 6.688, 3.774], [5.836, 10.057, 0.753], [5.208, 8.054, 8.904], [8.639, 10.313, 10.142], [7.402, 7.336, 0.263], [10.453, 7.24, 8.462], [7.544, 3.252, 3.846], [6.077, 0.322, 4.246], [8.443, 0.731, 2.296], [2.649, 1.882, 3.126], [4.669, 4.548, 0.977], [7.536, 8.672, 5.199], [9.511, 4.112, 5.913], [1.059, 0.719, 5.778], [4.936, 8.8, 6.241], [9.401, 1.95, 7.968], [4.244, 1.341, 5.925], [3.164, 9.629, 3.747], [4.197, 0.107, 9.28], [6.961, 6.277, 3.25], [10.429, 9.876, 7.81], [10.683, 9.841, 3.611], [8.817, 1.054, 5.499], [8.852, 8.359, 2.159], [9.264, 2.523, 0.441], [4.282, 3.214, 8.247], [2.45, 5.576, 9.817], [4.186, 7.501, 0.906], [0.098, 8.724, 10.643], [9.974, 7.401, 5.394], [4.619, 3.884, 3.882], [6.745, 3.056, 6.537], [6.729, 0.331, 7.514], [6.012, 2.036, 1.795], [10.351, 5.979, 0.378], [1.929, 8.122, 5.919], [2.769, 9.89, 0.736], [10.51, 2.622, 3.454]], "Sn": [[8.387, 6.387, 1.671], [1.052, 7.052, 9.941], [4.248, 9.066, 10.389], [7.956, 2.733, 1.981]], "Zn": [[6.255, 3.92, 10.492], [5.151, 1.493, 7.869], [1.503, 9.782, 4.852], [4.434, 10.291, 5.081], [7.395, 10.543, 5.691], [9.713, 0.615, 0.689], [10.161, 4.114, 0.195], [3.239, 7.881, 2.612], [6.934, 6.964, 9.212], [9.124, 8.637, 4.069], [0.115, 8.864, 1.86], [0.313, 8.256, 6.923], [2.676, 0.114, 2.348], [3.28, 5.013, 4.898], [0.99, 6.988, 4.518], [4.216, 2.882, 2.189], [0.43, 3.861, 4.936], [4.344, 6.062, 10.37], [6.204, 9.283, 7.789], [0.763, 5.579, 2.239], [6.483, 0.168, 2.415], [2.847, 3.915, 10.718], [7.617, 9.187, 0.728], [7.949, 1.113, 8.98], [2.531, 2.979, 7.67], [9.834, 0.859, 3.907], [2.519, 1.866, 5.133], [5.257, 5.459, 2.613], [5.261, 1.226, 10.699], [8.431, 7.38, 6.585]]}}, "structure_relaxed_by_dft": {"cubic_cell_side_angstrom": 10.688, "positions_angstrom": {"Ga": [[8.546, 2.635, 6.438], [1.072, 2.412, 2.175], [0.098, 0.892, 7.338], [9.535, 8.91, 9.13]], "In": [[3.473, 7.662, 7.323], [5.541, 4.619, 7.312], [2.215, 0.666, 10.105], [5.774, 2.383, 4.744], [8.256, 5.118, 4.566], [5.803, 7.294, 4.934]], "O": [[1.243, 3.906, 1.124], [9.589, 5.499, 2.969], [7.637, 4.524, 1.073], [1.525, 5.183, 3.99], [2.074, 3.587, 5.949], [7.015, 5.969, 6.145], [2.532, 8.25, 9.098], [7.943, 8.25, 8.205], [6.483, 2.201, 9.599], [0.838, 0.87, 1.136], [4.167, 5.912, 6.436], [3.442, 2.1, 0.411], [5.903, 5.349, 9.215], [1.397, 1.635, 8.518], [1.323, 7.459, 2.503], [4.217, 6.673, 3.757], [5.824, 10.02, 0.769], [5.183, 7.997, 8.884], [8.612, 10.285, 10.108], [7.382, 7.309, 0.247], [10.419, 7.202, 8.436], [7.537, 3.252, 3.873], [6.061, 0.33, 4.253], [8.423, 0.715, 2.305], [2.638, 1.904, 3.125], [4.645, 4.525, 0.966], [7.503, 8.648, 5.172], [9.489, 4.122, 5.906], [1.059, 0.739, 5.742], [4.915, 8.77, 6.236], [9.374, 1.973, 7.969], [4.237, 1.363, 5.936], [3.166, 9.62, 3.75], [4.187, 0.088, 9.252], [6.941, 6.277, 3.239], [10.376, 9.835, 7.741], [10.663, 9.798, 3.61], [8.821, 1.05, 5.511], [8.833, 8.341, 2.139], [9.228, 2.505, 0.429], [4.232, 3.239, 8.275], [2.457, 5.569, 9.753], [4.212, 7.463, 0.919], [0.117, 8.722, 10.601], [9.923, 7.33, 5.354], [4.616, 3.886, 3.879], [6.706, 3.043, 6.542], [6.703, 0.326, 7.498], [6.012, 2.046, 1.804], [10.304, 5.964, 0.357], [1.916, 8.077, 5.889], [2.769, 9.828, 0.761], [10.433, 2.631, 3.4]], "Sn": [[8.371, 6.372, 1.656], [1.054, 7.035, 9.916], [4.251, 9.027, 10.371], [7.969, 2.726, 2.014]], "Zn": [[6.258, 3.89, 10.476], [5.137, 1.517, 7.879], [1.511, 9.753, 4.857], [4.421, 10.274, 5.103], [7.383, 10.514, 5.694], [9.68, 0.604, 0.694], [10.127, 4.093, 0.166], [3.235, 7.883, 2.603], [6.934, 6.921, 9.162], [9.091, 8.616, 4.048], [0.132, 8.86, 1.849], [0.292, 8.193, 6.88], [2.671, 0.132, 2.348], [3.263, 5.014, 4.872], [0.978, 6.954, 4.468], [4.199, 2.89, 2.175], [0.42, 3.844, 4.902], [4.357, 6.039, 10.325], [6.166, 9.252, 7.783], [0.78, 5.553, 2.19], [6.455, 0.168, 2.425], [2.867, 3.881, 10.619], [7.604, 9.158, 0.727], [7.923, 1.104, 8.953], [2.49, 2.978, 7.667], [9.824, 0.851, 3.909], [2.529, 1.889, 5.125], [5.24, 5.452, 2.591], [5.246, 1.215, 10.687], [8.387, 7.367, 6.562]]}}, "run_times": ["melt and quench on the learned potential PET-MAD-S 1.6 (with VASP's single points, to correct its pressure), 6 runs (97 atoms): 1,834 to 4,169 s each on 16 vCPUs (AMD EPYC, Intel Xeon).", "r²SCAN+rVV10 relaxation in VASP, 6 runs (97 atoms): 717 to 1,346 s each on 16 vCPUs (AMD EPYC, Intel Xeon).", "r²SCAN response to a field in VASP, 4 runs (97 atoms): 3,187 to 7,240 s each on 16 vCPUs (AMD EPYC).", "r²SCAN+rVV10 force constants in VASP, 4 runs (97 atoms): 1,625 to 2,684 s each on 16 vCPUs (AMD EPYC, Intel Xeon).", "r²SCAN+rVV10 elastic constants in VASP, 6 runs (97 atoms): 2,546 to 7,342 s each on 16 vCPUs (AMD EPYC, Intel Xeon).", "HSE06 levels in VASP, 4 runs (97 atoms): 264 to 447 s each on 16 vCPUs (AMD EPYC, Intel Xeon).", "r²SCAN optical spectrum in VASP, 4 runs (97 atoms): 1,543 to 2,939 s each on 16 vCPUs (AMD EPYC, Intel Xeon).", "r²SCAN response to a field in VASP (again, by damped steps, as the Born charges had missed their sum rule), 2 runs (97 atoms): 7,181 to 7,754 s each on 16 vCPUs (AMD EPYC)."]}